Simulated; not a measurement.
{"formula": "BaMgBiF", "space_group": "P4/nmm", "property": "Seebeck coefficient against doping and temperature", "of": {"carriers": "holes"}, "method": {"name": "Boltzmann equation at a constant relaxation time, on HSE06's bands with spin–orbit coupling, as our own script fitted them to its levels and r²SCAN's", "program": "The DFT code and BoltzTraP2 26.3.1", "known_error": "In our tests on 16 doped crystals with gaps under 1 eV in r²SCAN, it missed 66 measured coefficients by 20 μV/K in the median, and nine in ten by under 70. Our checks add no k-points between the lines that a note describes, so a value can occasionally be off by several times what they show, above all where many bands cross near an edge, as in a supercell."}, "notes": ["Each mass is that of one parabolic band with as many holes and the same conductivity or Seebeck coefficient. Those are of the holes alone, and count the undoped crystal's own among them.", "While one sign of carrier conducts, the coefficient depends on how the relaxation time changes with energy, and not on its length. The second set of values has scattering in proportion to the density of states, which in doped crystals missed measurements by more, nearly always falling short, and sometimes had the wrong sign.", "Doping only moves the Fermi level in the static crystal's bands, which is crude at 10²¹ per cm³. Phonon drag and polarons are left out, and whether the crystal can be so doped or so heated isn't calculated.", "The remaining notes are on the crystal's structure and ground state.", "Without spin–orbit coupling, the gap in r²SCAN+rVV10 of a compound of Pb, Bi or Po can be far wider than the real one, as it is in PbTe and Bi₂Te₃.", "With spin–orbit coupling a gap in r²SCAN+rVV10 is usually too narrow, so it needn't be nearer the real one than the gap without."], "caution": "Some of these results are doubtful; see the notes after them.", "structure": {"origin_choice": 2, "cell": {"a": 4.656, "c": 9.748}, "sites": [["Ba", "2c", 0.25, 0.25, 0.3655], ["Mg", "2a", 0.75, 0.25, 0], ["Bi", "2c", 0.25, 0.25, 0.8156], ["F", "2b", 0.75, 0.25, 0.5]], "relaxed_in": "r²SCAN+rVV10", "starting_structure": "a calculated one, made by putting other elements into a structure from the Materials Project or the Crystallography Open Database and relaxing it with the learned potential PET-OMat"}, "values": {"net_doping_per_cm3": [1e+18, 1e+19, 1e+20, 1e+21], "seebeck_coefficient_microvolt_per_K": {"300 K": [451, 253, 73, 40], "600 K": [521, 324, 139, 69], "900 K": [517, 384, 200, 92]}, "seebeck_coefficient_with_scattering_by_density_of_states_microvolt_per_K": {"300 K": [437, 239, 51, 29], "600 K": [490, 291, 94, 32], "900 K": [422, 328, 134, 38]}, "seebeck_coefficient_by_axis_microvolt_per_K": {"a": {"300 K": [451, 253, 72, 40], "600 K": [521, 324, 139, 68], "900 K": [524, 384, 200, 92]}, "c": {"300 K": [null, null, null, null], "600 K": [null, null, null, null], "900 K": [null, null, null, null]}}, "conductivity_over_relaxation_time_1e18_per_ohm_m_s": {"300 K": [0.072, 0.71, 6.0, 34], "600 K": [0.061, 0.6, 5.3, 34], "900 K": [0.056, 0.51, 4.6, 33]}, "conductivity_over_relaxation_time_by_axis_1e18_per_ohm_m_s": {"a": {"300 K": [0.11, 1.1, 9.0, 51], "600 K": [0.091, 0.9, 7.9, 50], "900 K": [0.083, 0.76, 7.0, 49]}, "c": {"300 K": [null, null, null, null], "600 K": [null, null, null, null], "900 K": [null, null, null, null]}}, "undoped_seebeck_coefficient_microvolt_per_K": {"600 K": -53, "900 K": -62}, "undoped_seebeck_coefficient_with_scattering_by_density_of_states_microvolt_per_K": {"600 K": -355, "900 K": -229}, "undoped_seebeck_coefficient_by_axis_microvolt_per_K": {"a": {"600 K": 9, "900 K": -11}, "c": {"600 K": -909, "900 K": -688}}, "undoped_conductivity_over_relaxation_time_1e18_per_ohm_m_s": {"600 K": 0.00074, "900 K": 0.023}, "undoped_conductivity_over_relaxation_time_by_axis_1e18_per_ohm_m_s": {"a": {"600 K": 0.001, "900 K": 0.032}, "c": {"600 K": 0.00015, "900 K": 0.0051}}, "undoped_carriers_of_each_sign_per_cm3": {"600 K": 5600000000000000.0, "900 K": 2e+17}, "fermi_level_below_the_valence_band_top_eV": {"300 K": [-0.08, -0.02, 0.09, 0.37], "600 K": [-0.21, -0.09, 0.07, 0.36], "900 K": [-0.36, -0.18, 0.03, 0.35]}, "conductivity_mass_in_electron_masses": {"300 K": [0.39, 0.4, 0.47, 0.83], "600 K": [0.46, 0.47, 0.53, 0.84], "900 K": [0.55, 0.55, 0.61, 0.85]}, "seebeck_mass_in_electron_masses": {"300 K": [0.72, 0.7, 0.54, 1.3], "600 K": [0.62, 0.62, 0.59, 1.2], "900 K": [0.66, 0.66, 0.69, 1.1]}, "highest_power_factor_over_relaxation_time_1e10_W_per_m_K2_s": {"300 K": 5.7, "600 K": 16, "900 K": 28}, "doping_at_that_power_factor_per_cm3": {"300 K": 9e+20, "600 K": 9e+20, "900 K": 9e+20}, "seebeck_coefficient_at_that_power_factor_microvolt_per_K": {"300 K": 44, "600 K": 73, "900 K": 97}, "with_a_coefficient_of_at_least_100_microvolt_per_K": {"highest_power_factor_over_relaxation_time_1e10_W_per_m_K2_s": {"300 K": 5.3, "600 K": 10, "900 K": 28}, "doping_at_that_power_factor_per_cm3": {"300 K": 3e+19, "600 K": 7e+19, "900 K": 8e+20}, "seebeck_coefficient_at_that_power_factor_microvolt_per_K": {"300 K": 172, "600 K": 167, "900 K": 100}}, "gap_of_these_bands_eV": 0.9}, "ground_state": {"method": "r²SCAN+rVV10", "program": "dft", "energy_above_hull_meV_per_atom": 0, "magnetic_order": "none"}, "notes_on_the_results": {"notes": ["The bands are r²SCAN's, corrected by a fit to HSE06's own levels at 54 k-points. Near the edges the fit misses a point that is left out of it by about 1 meV, on average.", "The bands have a gap of 0.90 eV, against a gap of 0.83 eV in r²SCAN with spin–orbit coupling. HSE06 was made self-consistent on a thin k-mesh, which can widen a narrow gap by about 0.05 eV.", "Within 0.3 eV of their top, the valence bands have maxima at Γ (one valley).", "The sums count the calculated bands' states within 1.2 eV of the band edges, with BoltzTraP2's limit on the Fermi function's argument (fd._FD_XMAX) set to 60. For the second set, our script finds the mean squared velocity at each energy in bins of 0.005 meV, on up to eight randomly shifted k-meshes.", "BoltzTraP2 interpolated the bands from 217 k-points that symmetry leaves distinct, and misses further points near the edges by about 1 meV. The crystal's lattice planes lie up to 9.7 Å apart, so each k-point near a band edge was put on a line of 12 across the zone, at right angles to those planes. As a check, the sums were repeated with lines of half as many, and with a Fourier series that is smoother from one line to the next, each time with other random shifts. That changes the given tables of Seebeck coefficients and conductivities by 2% or less, with a coefficient's size taken as at least 86 μV/K and at most 500. The values along an axis are null wherever it conducts under 2% as well as the best, since the fit's errors of a few meV can exceed the bands' own dispersion along it.", "The undoped crystal's own electrons and holes change the coefficient by 10 μV/K or more up to 10¹⁸ per cm³ at 900 K, and the second set's often at heavier doping and lower temperature too. Those values hang on the gap, and on giving electrons and holes the same relaxation time.", "The undoped values hang on the gap, and the coefficient above all on the assumption that electrons and holes have the same relaxation time. At 600 K they hold only for a perfect crystal, since a real one's defects can outnumber so few carriers. At 300 K so few carriers cross the gap that they aren't given.", "The values without an axis are for grains of all orientations side by side. It can conduct under 5% as well along c as it does at best, so the coefficient there is of little use, and a few carriers of the other sign can set it.", "The highest power factor is sought among the dopings of 10¹⁷ to 10²¹ per cm³ that give the coefficient the carriers' own sign, and leave the Fermi level within 0.5 eV of the gap. At 300, 600 and 900 K its coefficient is under 100 μV/K in size, so the carriers' own conduction of heat would leave a poor thermoelectric."]}, "run_times": {"this_property": ["r²SCAN single point, 2 runs (8 atoms): 9 s (75 k-points) and 16 s (192 k-points) on 4 vCPUs (AMD EPYC).", "r²SCAN single point with band energies, 2 runs (8 atoms, 75 k-points): 7 s (bands at 3 k-points) and 25 s (bands at 58 k-points) on 4 vCPUs (AMD EPYC).", "r²SCAN+SOC single point with band energies, 3 runs (8 atoms, 75 k-points): from 13 s (bands at 30 k-points) to 23 s (bands at 79 k-points) on 16 vCPUs, summing to 56 s.", "r²SCAN+SOC single point with band energies (8 atoms, 75 k-points, bands at 6 k-points): 19 s on 4 vCPUs (Intel Xeon).", "Gaussian-process model of a hybrid's correction to the bands, 3 runs: 1 s each on 4 vCPUs (AMD EPYC), summing to 3 s.", "HSE06+SOC single point with band energies, 2 runs (8 atoms, 16 k-points, light settings): 2.0 min (bands at 28 k-points) and 2.3 min (bands at 20 k-points) on 16 vCPUs (Intel Xeon).", "r²SCAN+SOC single point with band energies (8 atoms, 75 k-points, bands at 93 k-points): 40 s on 16 vCPUs (Intel Xeon).", "BoltzTraP2, band interpolation and Boltzmann transport, 3 runs (8 atoms, 5 bands): from 4 s (150 irreducible k-points) to 5 s (217 irreducible k-points) on 4 vCPUs (AMD EPYC), summing to 14 s.", "BoltzTraP2, band interpolation and search for valleys (8 atoms, 5 bands, 130 irreducible k-points): 3 s on 4 vCPUs (AMD EPYC).", "Together these used 1.7 vCPU-hours."]}}